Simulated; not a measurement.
{"material": "amorphous Er₀.₇Si₀.₃O₁.₆₅ on monolayer WS₂", "family": "amorphous insulators on monolayer channels", "design": {"channel": "WS2", "host": "Er", "guest": "Si", "share": 0.3, "nitrogen": 0}, "what": "one periodic stack of amorphous Er₀.₇Si₀.₃O₁.₆₅ and monolayer WS₂, with two interfaces", "formula": "Er30W12H8O75S24Si13", "method": "A stack is periodic, with one perfect trigonal prismatic sheet of 12 formula units between the two faces of a film of the insulator. The film was melted and quenched alone by the learned potential PET-MAD, with every mass set to 25 u, and four hydrogens on each face, which extra anions balance (two H₂O in an oxide). Restraints kept it within 21 Å, the anions apart, and each hydrogen on an anion near its face. That potential, with D3's dispersion, laid the sheet on the film and set the stack's height. Then r²SCAN+rVV10 relaxed its atoms for up to about eight steps at Γ, and r²SCAN at one other k-point lined up the sheet and the film's middle by the potentials at their atoms. The insulator's edges are medians over 6 cells of the glass alone, which PET-MAD quenched and r²SCAN relaxed. They are from PBE0 with 1/ε∞ of exact exchange, in one snapshot of PET-MAD's zero-point and 300 K vibrations. The sheet is cut from the 2H crystal, as r²SCAN+rVV10 relaxes that. Its edges are the free sheet's in HSE06, each moved as spin–orbit coupling moves r²SCAN's. The code is our DFT code, but for the crystal, the spin–orbit shifts and the glass's ε∞, which are VASP's.", "check_against_measurements": {"summary": "This method failed its check, against 20 barriers for holes by photoemission on MoS₂ and WS₂ of one or more layers. A change of insulator was 1.31 eV off (root mean square), where 0.5 was allowed and predicting no change gives 1.28. The values were 1.0 eV off, and the worst, one each of TiO₂ and ZnO, 2.5 eV. Three changes of channel on silica were 0.95 eV off, against 0.57. Six conduction edges by internal photoemission were from 0.4 eV too low to 1.4 eV too high. These figures are from before hydrogen was tethered to the anions in the melt. The channel's gap, which the barrier for electrons subtracts, is unchecked, as are the density, the permittivity and the bonds.", "properties": {}}, "known_limit": "Where our DFT code holds a lanthanide's 4f shell in the core, it uses pslibrary's PAW files with an added f projector. That projector was set by agreement with VASP, so a repeat in VASP isn't wholly independent.", "caveats": ["The barriers rest on the dipoles of the film's faces, which the potential and the assumed amount of hydrogen set, and the standard errors leave that out. The potential feels no long-range field, and nothing keeps a film unpolarised. So a stack's barriers are for the film's middle, between faces whose own can differ by 2 eV. An insulator that is grown on a sheet may meet it quite differently, and its screening of the sheet's gap isn't included.", "A stack has a gap if r²SCAN gives it over 0.3 eV at its one k-point. The others are averaged in, and the mean is unsound if they are the majority.", "The learned potential treated Er as Y. DFT has Er with its 4f shell in the core, so the edges leave out any 4f levels.", "By our own rule, a cell is partly crystallised if its cations' strongest Bragg peak is over half a perfect crystal's. Glassy ones have 0.15 to 0.4 of it, and some lie between.", "The hybrid's gaps of these glasses can miss those of real films by about 2 eV either way. Silica's is 9.9 eV against a measured 8.9 (Afanas'ev and Stesmans, 2000).", "The quick quench leaves defects in some films, such as molecules of water, or silicon with under four anions."], "this_stack": {"electron_barrier_ev": 3.175, "hole_barrier_ev": 1.216, "r2scan_gap_at_one_k_point_ev": 1.934}, "mean_of_all_stacks": {"electron_barrier_ev": 2.783, "hole_barrier_ev": 1.609, "percent_with_a_gap": 100.0}, "partly_crystallised": false, "strongest_bragg_peak_of_the_cations": 0.253, "closest_pair_across_without_hydrogen": {"atoms": "S–O", "angstrom": 2.97}, "hydrogens_on_no_anion": 0, "quench_ps": 14.1, "structure_from_learned_potential": {"lattice_angstrom": [[10.97, 0.0, 0.0], [-5.485, 9.5, 0.0], [0.0, 0.0, 26.657]], "sites_fractional": [["W", 0.1671, 0.6749, 0.0523], ["S", 0.8336, 0.341, 0.994], ["S", 0.8335, 0.342, 0.1112], ["W", 0.3333, 0.0082, 0.0528], ["S", 0.0001, 0.6759, 0.9937], ["S", 0.9994, 0.6743, 0.1101], ["W", 0.1666, 0.1747, 0.0535], ["S", 0.8316, 0.8428, 0.9963], ["S", 0.8345, 0.8423, 0.112], ["W", 0.3338, 0.5093, 0.0537], ["S", 0.0005, 0.1745, 0.9948], ["S", 0.001, 0.1762, 0.112], ["W", 0.5, 0.8418, 0.0532], ["S", 0.1677, 0.5079, 0.9942], ["S", 0.1659, 0.5094, 0.1116], ["W", 0.5014, 0.342, 0.0529], ["S", 0.1666, 0.0092, 0.9943], ["S", 0.1669, 0.0077, 0.1117], ["W", 0.666, 0.6751, 0.0538], ["S", 0.3343, 0.3428, 0.996], ["S", 0.3346, 0.3416, 0.1118], ["W", 0.833, 0.0097, 0.0539], ["S", 0.5, 0.6748, 0.9949], ["S", 0.4999, 0.676, 0.1123], ["W", 0.6666, 0.175, 0.0528], ["S", 0.3339, 0.8421, 0.9941], ["S", 0.3319, 0.8413, 0.1113], ["W", 0.8335, 0.5077, 0.0524], ["S", 0.4996, 0.175, 0.9942], ["S", 0.4999, 0.1752, 0.1113], ["W", 0.0004, 0.8423, 0.053], ["S", 0.6679, 0.5104, 0.9943], ["S", 0.6677, 0.5081, 0.1115], ["W", 0.0003, 0.3417, 0.0529], ["S", 0.6669, 0.0083, 0.9946], ["S", 0.6657, 0.009, 0.112], ["Er", 0.3544, 0.0651, 0.7637], ["O", 0.3652, 0.1129, 0.4718], ["O", 0.6499, 0.7007, 0.8422], ["Si", 0.0612, 0.2484, 0.6405], ["Er", 0.1855, 0.3716, 0.768], ["O", 0.1013, 0.9504, 0.3058], ["Er", 0.0021, 0.0177, 0.7169], ["Er", 0.1465, 0.802, 0.4352], ["O", 0.1693, 0.4002, 0.3602], ["O", 0.7323, 0.7633, 0.599], ["Si", 0.006, 0.4779, 0.6824], ["O", 0.003, 0.7066, 0.7305], ["Er", 0.7839, 0.6142, 0.6477], ["O", 0.9812, 0.8121, 0.3892], ["O", 0.3883, 0.3194, 0.3911], ["O", 0.6364, 0.1032, 0.4317], ["Er", 0.3796, 0.3571, 0.6639], ["O", 0.5272, 0.8029, 0.5635], ["O", 0.3133, 0.8818, 0.6062], ["O", 0.2074, 0.0245, 0.5534], ["O", 0.268, 0.5652, 0.2794], ["O", 0.8176, 0.4198, 0.3958], ["O", 0.9302, 0.8385, 0.8912], ["O", 0.266, 0.8089, 0.327], ["Si", 0.9651, 0.4914, 0.4269], ["O", 0.2023, 0.545, 0.8246], ["O", 0.314, 0.8249, 0.7245], ["O", 0.8826, 0.8402, 0.4934], ["O", 0.8232, 0.0167, 0.5338], ["O", 0.5676, 0.5984, 0.5238], ["O", 0.1778, 0.2291, 0.2673], ["O", 0.921, 0.8623, 0.7807], ["O", 0.8624, 0.3214, 0.5598], ["O", 0.9685, 0.5982, 0.4733], ["O", 0.0686, 0.481, 0.7372], ["Er", 0.0134, 0.5363, 0.5593], ["Si", 0.0113, 0.9491, 0.3541], ["O", 0.5469, 0.4132, 0.8792], ["O", 0.6838, 0.3517, 0.4907], ["Si", 0.3945, 0.3278, 0.8528], ["O", 0.9312, 0.0866, 0.6323], ["O", 0.3473, 0.1725, 0.8312], ["O", 0.4225, 0.2882, 0.5521], ["O", 0.1922, 0.3013, 0.6028], ["Si", 0.2194, 0.8788, 0.5592], ["O", 0.8031, 0.5401, 0.5721], ["O", 0.1324, 0.2456, 0.6942], ["Si", 0.878, 0.7019, 0.7656], ["Er", 0.4971, 0.9081, 0.4857], ["O", 0.457, 0.5691, 0.6099], ["Si", 0.3052, 0.1647, 0.5169], ["Si", 0.819, 0.943, 0.4789], ["O", 0.534, 0.8728, 0.6663], ["O", 0.8748, 0.6107, 0.8149], ["O", 0.3629, 0.846, 0.4142], ["O", 0.3472, 0.487, 0.4489], ["Er", 0.6826, 0.0209, 0.6041], ["Er", 0.3423, 0.69, 0.6261], ["O", 0.201, 0.2225, 0.4988], ["Er", 0.5528, 0.2516, 0.4265], ["O", 0.9773, 0.4892, 0.2776], ["Si", 0.4045, 0.925, 0.3575], ["Er", 0.0549, 0.7201, 0.2886], ["Er", 0.8028, 0.2085, 0.4923], ["O", 0.6013, 0.0795, 0.5375], ["O", 0.8498, 0.9174, 0.3453], ["O", 0.6402, 0.1714, 0.6358], ["Er", 0.744, 0.0395, 0.373], ["O", 0.0986, 0.607, 0.3942], ["Er", 0.3239, 0.4417, 0.5366], ["O", 0.1103, 0.6137, 0.6472], ["O", 0.2274, 0.5665, 0.5587], ["Er", 0.146, 0.8349, 0.6675], ["Er", 0.3034, 0.1767, 0.3239], ["Er", 0.3056, 0.6278, 0.3585], ["O", 0.1957, 0.0212, 0.7079], ["Er", 0.6387, 0.3015, 0.5733], ["Er", 0.9528, 0.9287, 0.5779], ["O", 0.5419, 0.3159, 0.2981], ["O", 0.366, 0.5086, 0.7126], ["O", 0.0726, 0.147, 0.7887], ["O", 0.5948, 0.4064, 0.6433], ["O", 0.5376, 0.8169, 0.7627], ["O", 0.8522, 0.4628, 0.6817], ["O", 0.4979, 0.5995, 0.365], ["O", 0.7299, 0.6312, 0.7333], ["Er", 0.7544, 0.5835, 0.4974], ["Er", 0.6421, 0.28, 0.6997], ["O", 0.6196, 0.5202, 0.4264], ["Er", 0.5358, 0.6224, 0.7665], ["O", 0.4183, 0.0786, 0.3604], ["O", 0.2624, 0.8352, 0.5076], ["O", 0.847, 0.2203, 0.3238], ["Er", 0.0654, 0.3508, 0.2908], ["Er", 0.7388, 0.6857, 0.3635], ["O", 0.548, 0.0615, 0.738], ["O", 0.1203, 0.7865, 0.2159], ["O", 0.9043, 0.0857, 0.4432], ["Er", 0.1317, 0.2716, 0.4262], ["O", 0.9564, 0.8508, 0.6544], ["O", 0.4509, 0.2691, 0.7249], ["Si", 0.4917, 0.8962, 0.7231], ["O", 0.1176, 0.0997, 0.3795], ["O", 0.1939, 0.8905, 0.8141], ["O", 0.3842, 0.4325, 0.8115], ["O", 0.5373, 0.9115, 0.3398], ["O", 0.2469, 0.2668, 0.8887], ["Er", 0.7513, 0.6048, 0.8798], ["Si", 0.4592, 0.4832, 0.4096], ["O", 0.9947, 0.3485, 0.6487], ["O", 0.9986, 0.377, 0.4529], ["Er", 0.1453, 0.6883, 0.786], ["Si", 0.5795, 0.6883, 0.5729], ["O", 0.0569, 0.7736, 0.5752], ["Er", 0.7804, 0.3844, 0.314], ["Er", 0.0978, 0.0089, 0.8409], ["O", 0.6652, 0.8632, 0.4523], ["O", 0.8137, 0.6053, 0.31], ["H", 0.1032, 0.7272, 0.1873], ["H", 0.2817, 0.6334, 0.2541], ["H", 0.5564, 0.4031, 0.2839], ["H", 0.1305, 0.1453, 0.247], ["H", 0.9258, 0.8684, 0.9249], ["H", 0.2441, 0.32, 0.9169], ["H", 0.7113, 0.8011, 0.8392], ["H", 0.2608, 0.557, 0.853]]}, "structure_after_r2scan": {"lattice_angstrom": [[10.97, 0.0, 0.0], [-5.485, 9.5, 0.0], [0.0, 0.0, 26.657]], "sites_fractional": [["W", 0.1442, 0.7173, 0.0598], ["S", 0.8114, 0.3833, 0.0005], ["S", 0.8108, 0.3842, 0.1183], ["W", 0.3112, 0.05, 0.0597], ["S", 0.9784, 0.7169, 0.0003], ["S", 0.9766, 0.7167, 0.1183], ["W", 0.1446, 0.217, 0.06], ["S", 0.8107, 0.8841, 0.0008], ["S", 0.8111, 0.8834, 0.1184], ["W", 0.3114, 0.5509, 0.0602], ["S", 0.9782, 0.2171, 0.001], ["S", 0.9777, 0.2171, 0.1188], ["W", 0.4776, 0.8838, 0.0597], ["S", 0.1449, 0.5504, 0.0011], ["S", 0.144, 0.5505, 0.1187], ["W", 0.4783, 0.3838, 0.0594], ["S", 0.1448, 0.0509, 0.0008], ["S", 0.1441, 0.0495, 0.1186], ["W", 0.6442, 0.7169, 0.0595], ["S", 0.3112, 0.3848, 0.0016], ["S", 0.3121, 0.3838, 0.1188], ["W", 0.811, 0.0507, 0.0598], ["S", 0.4771, 0.7167, 0.0009], ["S", 0.4785, 0.7176, 0.1187], ["W", 0.6443, 0.2168, 0.0594], ["S", 0.311, 0.8836, 0.0008], ["S", 0.3108, 0.8833, 0.1188], ["W", 0.8114, 0.5508, 0.0591], ["S", 0.4775, 0.2166, 0.0006], ["S", 0.478, 0.2171, 0.1184], ["W", 0.9777, 0.8833, 0.0594], ["S", 0.6451, 0.5512, 0.9999], ["S", 0.6451, 0.5506, 0.1181], ["W", 0.9778, 0.3837, 0.0597], ["S", 0.6443, 0.0501, 0.0007], ["S", 0.6442, 0.0506, 0.1186], ["Er", 0.3594, 0.065, 0.7576], ["O", 0.3917, 0.1285, 0.4774], ["O", 0.6466, 0.6949, 0.8344], ["Si", 0.0661, 0.2372, 0.6364], ["Er", 0.2035, 0.3619, 0.7592], ["O", 0.0998, 0.929, 0.3081], ["Er", 0.0198, 0.0088, 0.7099], ["Er", 0.1585, 0.786, 0.4305], ["O", 0.1701, 0.3802, 0.3624], ["O", 0.7376, 0.7484, 0.5961], ["Si", 0.0052, 0.4595, 0.6787], ["O", 0.0131, 0.6923, 0.7265], ["Er", 0.79, 0.6021, 0.6437], ["O", 0.9827, 0.7898, 0.3907], ["O", 0.379, 0.304, 0.3947], ["O", 0.64, 0.0941, 0.4303], ["Er", 0.388, 0.3508, 0.6535], ["O", 0.5375, 0.7972, 0.5587], ["O", 0.3153, 0.8694, 0.6012], ["O", 0.2082, 0.0177, 0.5521], ["O", 0.2773, 0.5423, 0.2826], ["O", 0.8291, 0.4035, 0.3986], ["O", 0.9367, 0.8324, 0.8879], ["O", 0.2695, 0.7819, 0.3271], ["Si", 0.9765, 0.4788, 0.4292], ["O", 0.2324, 0.5433, 0.8129], ["O", 0.3167, 0.7981, 0.7116], ["O", 0.8826, 0.8289, 0.4923], ["O", 0.8287, 0.0088, 0.5327], ["O", 0.5745, 0.5857, 0.5208], ["O", 0.1823, 0.2061, 0.273], ["O", 0.9356, 0.8552, 0.7738], ["O", 0.8678, 0.3134, 0.5578], ["O", 0.981, 0.5916, 0.473], ["O", 0.0801, 0.4708, 0.732], ["Er", 0.0186, 0.528, 0.5558], ["Si", 0.0106, 0.9281, 0.3568], ["O", 0.5613, 0.41, 0.873], ["O", 0.6911, 0.3443, 0.4885], ["Si", 0.407, 0.3231, 0.8471], ["O", 0.9441, 0.0719, 0.6278], ["O", 0.3519, 0.1628, 0.8281], ["O", 0.4221, 0.2827, 0.5605], ["O", 0.1942, 0.31, 0.5977], ["Si", 0.2233, 0.873, 0.5544], ["O", 0.8097, 0.5292, 0.569], ["O", 0.1483, 0.2334, 0.6874], ["Si", 0.8867, 0.6924, 0.7593], ["Er", 0.5045, 0.9007, 0.4842], ["O", 0.4583, 0.5635, 0.605], ["Si", 0.3151, 0.1665, 0.5206], ["Si", 0.8227, 0.9347, 0.478], ["O", 0.5453, 0.867, 0.659], ["O", 0.8671, 0.6003, 0.8098], ["O", 0.3736, 0.813, 0.4126], ["O", 0.3522, 0.4861, 0.4471], ["Er", 0.6898, 0.0158, 0.5996], ["Er", 0.3475, 0.6856, 0.621], ["O", 0.2151, 0.2256, 0.4991], ["Er", 0.5577, 0.2415, 0.4248], ["O", 0.9916, 0.4748, 0.282], ["Si", 0.4041, 0.9031, 0.3583], ["Er", 0.0572, 0.6984, 0.2925], ["Er", 0.8067, 0.2009, 0.4905], ["O", 0.6098, 0.0731, 0.5348], ["O", 0.848, 0.8949, 0.3486], ["O", 0.6425, 0.1624, 0.6313], ["Er", 0.7473, 0.0252, 0.3741], ["O", 0.1055, 0.5896, 0.3939], ["Er", 0.3276, 0.4438, 0.5334], ["O", 0.107, 0.5905, 0.6405], ["O", 0.2362, 0.5711, 0.5527], ["Er", 0.1469, 0.8157, 0.6613], ["Er", 0.2993, 0.1541, 0.3316], ["Er", 0.3062, 0.6032, 0.3614], ["O", 0.2039, 0.0013, 0.7011], ["Er", 0.6454, 0.2942, 0.5699], ["Er", 0.9532, 0.9118, 0.5753], ["O", 0.5563, 0.2869, 0.3257], ["O", 0.3756, 0.4981, 0.7052], ["O", 0.0989, 0.1366, 0.781], ["O", 0.6042, 0.4, 0.6393], ["O", 0.5387, 0.8041, 0.7555], ["O", 0.853, 0.449, 0.6802], ["O", 0.5042, 0.5838, 0.3637], ["O", 0.7393, 0.6279, 0.7266], ["Er", 0.7623, 0.5731, 0.4954], ["Er", 0.6413, 0.2696, 0.6936], ["O", 0.6229, 0.5037, 0.4252], ["Er", 0.5421, 0.612, 0.7578], ["O", 0.3796, 0.034, 0.3709], ["O", 0.2723, 0.8409, 0.5016], ["O", 0.8621, 0.2056, 0.3269], ["Er", 0.0753, 0.3333, 0.293], ["Er", 0.7418, 0.6658, 0.3633], ["O", 0.5405, 0.0466, 0.7314], ["O", 0.1121, 0.7399, 0.2169], ["O", 0.909, 0.0784, 0.4426], ["Er", 0.1352, 0.2558, 0.4275], ["O", 0.9625, 0.8353, 0.6507], ["O", 0.4489, 0.259, 0.7167], ["Si", 0.495, 0.8842, 0.7152], ["O", 0.1158, 0.0783, 0.383], ["O", 0.2044, 0.8783, 0.8043], ["O", 0.4, 0.4217, 0.8024], ["O", 0.5499, 0.9276, 0.3364], ["O", 0.2744, 0.2877, 0.8867], ["Er", 0.7532, 0.6066, 0.8709], ["Si", 0.462, 0.471, 0.41], ["O", 0.9811, 0.3172, 0.6506], ["O", 0.0114, 0.3675, 0.4566], ["Er", 0.1723, 0.6819, 0.7748], ["Si", 0.5863, 0.6797, 0.569], ["O", 0.0614, 0.7632, 0.5701], ["Er", 0.7981, 0.3668, 0.3196], ["Er", 0.1025, 0.9865, 0.8315], ["O", 0.6694, 0.8583, 0.4508], ["O", 0.8213, 0.583, 0.3128], ["H", 0.0949, 0.6552, 0.1999], ["H", 0.2876, 0.6137, 0.2593], ["H", 0.5729, 0.3807, 0.3188], ["H", 0.1263, 0.1148, 0.2577], ["H", 0.9383, 0.8694, 0.9208], ["H", 0.2949, 0.3478, 0.9155], ["H", 0.6939, 0.7958, 0.8307], ["H", 0.2941, 0.5553, 0.8403]]}, "definitions": "The barrier for holes is the channel's valence edge less the insulator's, and that for electrons is the insulator's conduction edge less the channel's. By our own rule, the glass's valence edge passes over one filled level for every 20 anions, which in oxides usually puts it 0.2 to 0.7 eV under the highest, and with nitrogen can put it further. Its conduction edge passes over up to as many empty levels that are spread over fewer than ten atoms.", "run_times": ["r²SCAN and HSE06 on the channel in our DFT code, 2 runs (3 to 12 atoms): 22 to 28 s each on 16 vCPUs (AMD EPYC, Intel Xeon).", "melt, quench and vibrations of the glass with PET-MAD, 6 runs (106 atoms): 1,964 to 2,140 s each on 4 vCPUs (AMD EPYC).", "r²SCAN relaxation of the glass in our DFT code, 6 runs (106 atoms): 131 to 493 s each on 16 vCPUs (AMD EPYC, Intel Xeon).", "levels of the glass in our DFT code, once with HSE06 and twice with dielectric-dependent PBE0, 6 runs (106 atoms): 230 to 406 s each on 16 vCPUs (AMD EPYC, Intel Xeon).", "melt and quench of the film with PET-MAD, 16 runs (126 atoms): 1,386 to 2,159 s each on 4 vCPUs (AMD EPYC).", "relaxation of the sheet on the film with PET-MAD and D3, 16 runs (162 atoms): 389 to 537 s each on 4 vCPUs (AMD EPYC).", "r²SCAN+rVV10 relaxation of the stack in our DFT code, 16 runs (162 atoms): 60 to 355 s each on 16 vCPUs (AMD EPYC, Intel Xeon)."]}